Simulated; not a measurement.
{"formula": "AlTiNbO6", "space_group": "P4_2nm", "property": "large polarons", "method": {"name": "r²SCAN, by Fröhlich's model and Feynman's solution of it, from the band masses, the Born charges and the vibrations at Γ", "program": "dft", "known_error": "In our tests on six simple semiconductors and halides, the electrons' coupling lay within 20% of the value that follows from measurements in five (listed by Devreese, arXiv:cond-mat/0004497) and was half of it in CuCl (whose measured phonon we took from memory), and holes, edges of d or f bands and compounds of Pb, Bi or Po weren't tested."}, "notes": ["Masses are in electron masses, at the polar phonons' energy from each band edge, and α is the Fröhlich coupling. The model leaves out short-range forces, which can trap a carrier whatever its α.", "The remaining notes are on the crystal's structure and ground state.", "The gap in r²SCAN is typically 20 to 30% too narrow, by our tests."], "caution": "Some of these results are doubtful; see the notes after them.", "structure": {"cell": {"a": 4.578, "c": 8.86}, "sites": [["Al", "2a", 0, 0, 0], ["Ti", "2a", 0, 0, 0.3308], ["Nb", "2a", 0, 0, 0.666], ["O", "4c", 0.1913, 0.1913, 0.1625], ["O", "4c", 0.1953, 0.1953, 0.8384], ["O", "4c", 0.2006, 0.2006, 0.4989]], "relaxed_in": "r²SCAN", "starting_structure": "a guess, made by putting other elements into a known structure and scaling its cell"}, "values": {"electron_frohlich_coupling": null, "electron_polaron_binding_meV": null, "electron_polaron_mass_m_e": null, "hole_frohlich_coupling": null, "hole_polaron_binding_meV": null, "hole_polaron_mass_m_e": null, "mean_longitudinal_polar_phonon_meV": null}, "ground_state": {"method": "r²SCAN", "program": "dft", "energy_above_hull_meV_per_atom": 36, "magnetic_order": "none"}, "notes_on_the_results": {"notes": ["A vibration at Γ is imaginary, at 92i cm⁻¹, so the crystal would distort. That vibration's kinetic energy is 60% Nb and 39% Ti.", "ε∞ is 5.57. What follows is for the undistorted crystal, and leaves out any vibration that stays imaginary with the long wave's own field. By the others, 1/ε∞ − 1/ε₀, as a mean over directions, is 0.165. The longitudinal polar modes that screen most lie between 56 and 102 meV. Of all this, only ε∞ counts as a value.", "Electrons, at Γ: the conductivity mass is 1.5, and α uses ⟨√m⟩² = 1.7. Summed over the polar modes, α is 2.64, and with a mean phonon of 92 meV the length √(ħ/2mω) is 5.0 Å. That is only a few atomic spacings, so the model's values are rough, and the carrier may well trap itself and hop. The polaron is bound by 252 meV, and its mass is 2.8. By direction and band, the masses run from about 0.91 to 2.9 or more, so one mass stands for them only roughly. None of these numbers for the electrons counts as a value, since the crystal would distort.", "Holes, at Γ: the conductivity mass is 1.9, and α uses ⟨√m⟩² = 1.9. Summed over the polar modes, α is 2.76, and with a mean phonon of 92 meV the length √(ħ/2mω) is 4.7 Å. The polaron is bound by 264 meV, and its mass is 3.3. So heavy a carrier, with so short a length, may really be a small polaron, which this model doesn't describe. None of these numbers for the holes counts as a value, since the crystal would distort."]}, "run_times": {"this_property": ["r²SCAN DFPT Γ-point phonons, permittivity and Born charges with their ground state (18 atoms, 72 k-points, further k-points of its own for the field's response): 56 s on 16 vCPUs (Intel Xeon).", "r²SCAN single point with band energies (18 atoms, 75 k-points, bands at 49 k-points): 37 s on 4 vCPUs (Intel Xeon).", "Together these used 17 vCPU-minutes."]}}